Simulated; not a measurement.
{"formula": "Tb3Cu3Sb4", "space_group": "I-43d", "property": "surface energy and band edges", "of": {"face": "(1 0 0)", "termination": "half a plane of Tb2Cu2, with 2 Sb at 0.75 Å beneath it as cut"}, "method": {"name": "r²SCAN on a slab, with HSE06 for the band edges that are marked so", "program": "our DFT code", "known_error": "In our tests on ten faces, ionisation energies were on average 0.4 eV off in HSE06 and 0.8 in r²SCAN, and up to 1.1 and 1.7 too low (MgO), and seven faces' affinities 0.3 and 0.4 eV off on average, and up to 0.9 and 1.2; the surface energy is untested."}, "notes": ["The band edges are the crystal's own, and leave out the face's states in the gap.", "The cut leaves half of one plane on each side, and a face that ends in a whole plane can have very different values.", "The cut breaks 17.5 Tb–Sb (3.26 to 3.36 Å) and 8.7 Cu–Sb (2.65 Å) bonds per nm², besides 8.7 Tb–Cu (2.93 Å) contacts, for the two new faces together.", "The band edges leave out the 4f levels of Tb, which may really lie in the gap and set the ionisation energy or the affinity.", "The slab is bare and stoichiometric. A learned potential (PET-OMat) chose its cut and starting positions, from which r²SCAN relaxed it, with its middle held. A reconstruction may have been missed.", "The remaining notes are on the crystal's structure and ground state.", "Tb is calculated as trivalent, with its 4f electrons held in the core, so their moment and levels are left out. Its PAW file is pslibrary's, regenerated with an added f projector that was set by agreement with VASP.", "With spin–orbit coupling a gap in r²SCAN is usually too narrow, so it needn't be nearer the real one than the gap without.", "The ground state's values with spin–orbit coupling are our DFT code's without it, plus the changes that VASP finds in r²SCAN, since our DFT code can't add it with our PAW files that hold 4f electrons in the core."], "caution": "Some of these results are doubtful; see the notes after them.", "values": {"surface_energy_J_per_m2": 1.23, "ionisation_energy_eV": 4.03, "electron_affinity_eV": 3.61, "ionisation_energy_hse06_eV": 4.08, "electron_affinity_hse06_eV": 3.5, "gap_at_face_eV": 0.25, "filled_surface_states_above_valence_top_eV": 0.17, "tensile_surface_stress_averaged_over_directions_N_per_m": 0.1, "outer_atoms_move_out_from_slab_middle_A": {"Tb": -0.3, "Cu": -0.36}}, "structure": {"cell": {"a": 9.564}, "sites": [["Tb", "12a", 0.375, 0, 0.25], ["Cu", "12b", 0.875, 0, 0.25], ["Sb", "16c", 0.0787, 0.0787, 0.0787]], "relaxed_in": "r²SCAN", "starting_structure": "a calculated one from the Materials Project", "slab": {"atoms": 100, "thickness_A": 23.9, "surface_cell": {"a": 9.56, "b": 9.56, "gamma": 90.0}}}, "ground_state": {"method": "r²SCAN", "program": "our DFT code", "energy_above_hull_meV_per_atom": 0, "magnetic_order_without_4f_moments": "none"}, "notes_on_the_results": {"notes": ["HSE06 was run on a mesh that is coarse for a slab with no gap, so its band edges are less sure.", "The values leave out spin–orbit coupling, which takes the crystal's gap from 0.41 to 0.31 eV, and can move both band edges.", "Another cut of this face gives 1.14 J/m², as the mean of its two sides.", "Another cut of this face, which the learned potential puts about as low or lower, wasn't calculated to the end or failed a check.", "The remaining notes are on the crystal's structure and ground state.", "The ground state's band edges weren't searched for again with spin–orbit coupling, so its gap with that may be too wide.", "Without spin–orbit coupling, a narrow gap in r²SCAN of a compound of Sb, Te, Hg or Tl can be too wide as well as too narrow."]}, "run_times": {"this_property": ["The learned potential PET-OMat, first guess at the structure, which DFT may not use (20 atoms): 7 s on 4 vCPUs (Intel Xeon).", "The learned potential PET-OMat, screening and relaxations of candidate slabs, 3 runs (at most 128 atoms): from 71 s (1 face) to 2.9 min (7 faces) on 16 vCPUs (Intel Xeon), summing to 5.4 min.", "Our DFT code, r²SCAN single point, 28 runs: from 30 s (60 atoms, 9 k-points, cell with vacuum) to 20 min (100 atoms, 28 k-points, cell with vacuum) on 16 vCPUs, summing to 2.5 h.", "Our DFT code, r²SCAN single point, 4 runs: from 38 s (40 atoms, 4 k-points, cell with vacuum) to 1.9 min (20 atoms, 108 k-points) on 4 vCPUs (AMD EPYC), summing to 5.4 min.", "Our DFT code, r²SCAN relaxation in a fixed cell, 13 runs (cell with vacuum): from 28 s (40 atoms, 9 k-points, 5 steps) to 12 min (100 atoms, 15 k-points, 7 steps) on 16 vCPUs, summing to 50 min.", "Our DFT code, HSE06 single point with band energies (20 atoms, 32 k-points, bands at 1 k-point): 3.0 min on 16 vCPUs (AMD EPYC).", "Our DFT code, r²SCAN single point with band energies, 2 runs (20 atoms, bands at 1 k-point): 20 s (32 k-points) and 28 s (4×4×4 k-mesh) on 4 vCPUs (AMD EPYC).", "Our DFT code, r²SCAN single point with band energies, 4 runs (cell with vacuum): from 3.3 min (60 atoms, 16 k-points, bands at 20 k-points) to 19 min (100 atoms, 36 k-points, bands at 12 k-points) on 16 vCPUs, summing to 37 min.", "Our DFT code, HSE06 single point, 3 runs (cell with vacuum): from 99 min (60 atoms, 6 k-points) to 4.3 h (60 atoms, 9 k-points) on 32 vCPUs (Intel Xeon), summing to 8.5 h.", "Our DFT code, HSE06 single point (40 atoms, 4 k-points, cell with vacuum): 42 min on 16 vCPUs (AMD EPYC).", "Our DFT code, HSE06 single point, unfinished (60 atoms, 9 k-points, cell with vacuum): 5.0 h on 32 vCPUs (Intel Xeon).", "Together these used 510 vCPU-hours.", "These runs were for 8 cuts of its faces together."]}}